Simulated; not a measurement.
{"material": "amorphous Si₈₃Ca₁₇ oxynitride with 5% N", "nominal_atomic_percent": {"Ca": 6.1, "N": 3.2, "O": 60.89, "Si": 29.8}, "how_its_cells_were_made": "The learned potential PET-MAD-S 1.6 cooled 6 melts of about 100 atoms (starting temperature 4100 to 4400 K) at 90 to 96 K/ps, with its pressure corrected to DFT's, to 45% of their starting temperature, and then to 300 K in a few ps. VASP, in r²SCAN+rVV10 without spin, then relaxed each glass's atoms and volume at 0 K. Springs kept the hot anions from pairing. So fast a quench leaves more disorder than a real glass has, and the composition may really crystallise or unmix.", "cell": "Number 5 of 6. One cell's values scatter about the glass's.", "atoms_in_the_cell": {"Ca": 6, "N": 4, "O": 60, "Si": 30}, "structure": {"method": "A learned potential's quench, last relaxed in r²SCAN+rVV10 by our DFT code.", "cubic_cell_side_angstrom": 11.176, "positions_angstrom": {"Ca": [[1.78, 2.48, 8.27], [3.5, 5.09, 2.73], [5.08, 0.33, 7.2], [0.62, 3.05, 4.14], [5.7, 7.99, 7.62], [0.33, 1.66, 1.35]], "N": [[1.4, 9.78, 9.5], [6.47, 3.72, 5.85], [7.54, 6.87, 8.43], [4.27, 9.58, 8.81]], "O": [[2.99, 0.67, 8.38], [9.92, 6.29, 7.1], [10.42, 3.08, 8.22], [5.15, 10.14, 2.98], [0.73, 9.17, 3.01], [10.1, 2.85, 2.74], [0.16, 8.2, 0.19], [8.59, 1.44, 9.52], [8.15, 4.43, 7.74], [3.86, 0.7, 4.49], [7.67, 0.2, 1.7], [2.13, 6.73, 2.97], [4.71, 10.35, 0.35], [7.6, 2.9, 2.01], [8.4, 2.11, 6.76], [4.41, 2.41, 6.38], [6.43, 2.43, 8.42], [1.75, 3.57, 1.98], [2.7, 8.67, 4.63], [10.18, 10.39, 10.66], [2.54, 7.48, 10.51], [6.33, 8.8, 10.26], [6.5, 1.88, 11.14], [3.72, 3.36, 4.31], [6.24, 0.06, 9.37], [10.7, 1.21, 6.49], [0.52, 7.24, 8.87], [1.73, 2.91, 10.56], [0.75, 7.82, 6.3], [2.41, 9.83, 6.94], [1.35, 5.46, 7.13], [3.04, 9.02, 1.98], [11.12, 10.25, 5.2], [5.48, 1.48, 2.44], [10.34, 3.72, 5.62], [10.05, 3.08, 10.88], [8.66, 10.67, 6.01], [3.93, 4.93, 6.45], [1.06, 0.74, 3.27], [8.16, 4.67, 3.75], [10.44, 10.24, 7.89], [9.96, 10.94, 2.88], [3.1, 5.07, 0.33], [8.96, 9.05, 1.43], [9.4, 5.54, 10.04], [0.05, 1.09, 9.49], [4.96, 6.57, 10.45], [5.44, 8.02, 1.43], [1.86, 2.18, 5.84], [5.46, 5.18, 4.29], [6.28, 9.59, 6.2], [3.25, 5.48, 8.88], [3.25, 7.36, 6.92], [7.57, 6.19, 5.81], [6.46, 0.46, 4.72], [0.47, 5.1, 0.18], [9.11, 8.16, 10.11], [7.38, 6.64, 0.07], [7.82, 9.62, 3.77], [9.25, 4.91, 1.41]], "Si": [[1.75, 4.08, 0.45], [10.22, 10.85, 6.39], [3.29, 2.03, 5.24], [8.32, 6.77, 9.89], [8.84, 3.8, 2.54], [6.04, 7.5, 0.02], [2.24, 8.46, 6.14], [6.84, 1.59, 1.54], [7.29, 3.18, 7.2], [10.02, 2.2, 9.52], [11.1, 10.63, 9.33], [4.82, 3.95, 5.49], [5.23, 0.42, 3.65], [6.97, 1.49, 9.66], [8.57, 10.24, 2.47], [8.32, 5.99, 7.27], [0.25, 6.69, 7.36], [4.56, 9.4, 1.68], [7.02, 5.0, 4.82], [2.1, 8.3, 3.12], [9.87, 8.92, 0.11], [2.93, 5.8, 7.32], [3.42, 6.16, 10.34], [7.32, 10.28, 5.2], [9.95, 2.64, 6.66], [10.09, 4.72, 0.06], [0.23, 10.6, 3.62], [5.29, 10.03, 10.03], [1.15, 8.16, 10.07], [2.77, 10.26, 8.5]]}}, "density": {"method": "The volume that VASP's r²SCAN+rVV10 gave after the learned potential's quench.", "known_error": "It was 4% from the measured density (root mean square) in 45 oxide glasses and dense films.", "g_per_cm3": 2.5}, "thermal_conductivity": {"method": "Calculated by the harmonic theory of Allen and Feldman, in r²SCAN+rVV10 without spin, by our plane-wave PAW DFT code. That relaxed the cell's atoms again at its volume, to 0.003 eV/Å, and found its force constants by perturbation theory, at 500 eV and Γ. They were interpolated to 4×4×4 wavevectors, with the long-ranged forces of the Born charges. A mode's diffusivity sums its couplings to the others by the heat flux, and we gave that sum's delta function a Gaussian's standard deviation of 1.5 meV, which is four spacings of the lower half of the modes. The modes have Bose–Einstein statistics, and the structure is frozen at every temperature. Anharmonicity, the long free paths of sound waves, any electrons' heat and a film's interfaces are left out.", "known_error": "It usually reads low, and it failed its check on films. For about 55 bulk oxide glasses at room temperature, it gave a median 0.8 of the measured value, and 0.65 to 1.1 for eight in ten. About a quarter of those were measured as diffusivities, which we multiplied by our own heat capacities. For 19 oxide and nitride films the median was 0.8 too, but that range was 0.5 to 1.6, and it predicted the changes between one laboratory's films no better than assuming none. In–Zn and In–Ga–Zn oxides read 0.45 to 0.75, and no oxide of Hf or Zr could be checked. Other temperatures are nearly unchecked, and the cold values can be much lower still, as Si₃N₄'s was at 100 K.", "at_300_k_w_per_m_k": 0.847, "along_x_y_and_z_at_300_k_w_per_m_k": [0.915, 0.739, 0.887], "by_temperature_w_per_m_k": {"100 K": 0.426, "150 K": 0.589, "200 K": 0.703, "250 K": 0.785, "300 K": 0.847, "400 K": 0.933, "500 K": 0.988, "600 K": 1.02}}, "dielectric_response": {"method": "Perturbation theory in r²SCAN+rVV10 by our DFT code, on a shifted 2×2×2 mesh, with the ions' part from the harmonic modes at Γ. One soft mode can dominate that part in a cell.", "known_error": "These weren't themselves checked against measurements. In 356 oxide cells both constants were a median 2% above those of a method in VASP, whose static constant erred by about 25% against measured oxides. That one was 1.6 to 1.8 times too high for five of nine films with much La or Zr, and only 0.4 to 0.6 of the four highest measured constants, those of Nb₂O₅, SrTa₂O₆, LaLuO₃ and a bismuth borate.", "electronic_dielectric_constant": 2.43, "static_dielectric_constant": 5.46, "mean_born_charges_e": {"Ca": 2.34, "N": -1.99, "O": -1.68, "Si": 3.16}}, "run_times": ["r²SCAN+rVV10 relaxation, perturbation theory with a field and Allen–Feldman sums in our DFT code (100 atoms): 390 s on 16 vCPUs (AMD EPYC)."]}